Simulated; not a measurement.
{"material": "amorphous Hf₂Sc₂O₇ on GaN", "family": "amorphous insulators on GaN and silicon carbide", "design": {"channel": "GaN", "host": "Hf", "guest": "Sc", "share": 0.5, "nitrogen": 0}, "what": "one cell of amorphous Hf₂Sc₂O₇", "formula": "Hf18Sc18O63", "method": "Quenched from the melt with the learned potential PET-MAD, which also gave the vibrations, and relaxed with its cell in r²SCAN (our DFT code). The gap with vibrations is from one snapshot, so its difference from the gap at rest is noisy. A gap is at Γ. It passes over one filled level for every 20 anions, and up to as many empty ones that are spread over fewer than ten atoms. The optical permittivity is from r²SCAN in VASP.", "check_against_measurements": {"summary": "Barriers for holes were compared with 18 photoemission values from three groups, mostly of simple oxides on GaN. A change of insulator within one group's values was 0.63 eV off, against 1.03 eV for predicting no change, but among the metal oxides alone it was hardly better than predicting no change. Barriers for electrons failed the same check (1.6 eV off, no better than no change), and oxynitrides, the interface's own dipole and the other properties are unchecked.", "properties": {"barrier for holes": {"bar": "missed, with an error in a change of 0.63 eV, where 0.5 was allowed and predicting no change gives 1.03", "least_change_taken_as_resolved": "0.65 eV"}}, "failed": {"barrier for electrons": "an error in a change of 1.63 eV, against a bar of 0.50 and 1.60 for predicting no change"}}, "known_limit": "Against 12 measured cases on GaN and SiC, ten of this method's conduction edges were within about 0.8 eV, as often high as low. MgO's was about 3 eV too low, and that of an oxide of Al and Ti 1.5 eV too high. So a change in the barrier for electrons between insulators was no better than predicting none.", "caveats": ["By our own rule, a cell is partly crystallised if its cations' strongest Bragg peak is over half a perfect crystal's. Glassy ones have 0.15 to 0.4 of it, and some lie between.", "The hybrid's gaps of these glasses can miss those of real films by about 2 eV either way. Silica's is 9.9 eV against a measured 8.9 (Afanas'ev and Stesmans, 2000), and MgO's barriers on GaN are 2.3 eV for holes and 0.1 for electrons, against a measured 1.2 and 2.8 (Supardan and colleagues, 2019)."], "quench_ps": 14.1, "partly_crystallised": false, "density_g_cm3": 6.632, "optical_permittivity_zz": 4.179, "gap_ev": {"r2scan": 4.37, "hse06": 5.546, "dielectric_dependent_pbe0": 6.205, "dielectric_dependent_pbe0_with_vibrations": 5.791}, "cations": {"Hf": {"anions_around": 6.111, "median_bond_angstrom": 2.105}, "Sc": {"anions_around": 6.222, "median_bond_angstrom": 2.128}}, "largest_force_left_ev_angstrom": 0.032, "structure_from_learned_potential": {"lattice_angstrom": [[10.823, 0.0, 0.0], [0.0, 10.823, 0.0], [0.0, 0.0, 10.823]], "sites_fractional": [["O", 0.861, 0.5092, 0.8336], ["Hf", 0.0093, 0.8494, 0.9835], ["Hf", 0.5162, 0.8178, 0.7917], ["Hf", 0.7781, 0.6969, 0.4457], ["O", 0.1575, 0.3459, 0.9811], ["O", 0.1561, 0.8016, 0.1029], ["O", 0.0111, 0.0248, 0.3802], ["Hf", 0.1078, 0.8731, 0.2703], ["Hf", 0.7969, 0.6405, 0.9917], ["Sc", 0.6068, 0.261, 0.1172], ["O", 0.7239, 0.8143, 0.0502], ["O", 0.7256, 0.2491, 0.7681], ["Hf", 0.178, 0.9839, 0.6976], ["Sc", 0.3688, 0.0823, 0.1863], ["O", 0.1458, 0.8532, 0.8476], ["O", 0.6249, 0.3886, 0.9759], ["O", 0.4401, 0.2078, 0.0401], ["O", 0.594, 0.9257, 0.6776], ["Sc", 0.0472, 0.4156, 0.5278], ["O", 0.2504, 0.0704, 0.0278], ["Sc", 0.5745, 0.2947, 0.6712], ["Hf", 0.6606, 0.0566, 0.3916], ["O", 0.2748, 0.2436, 0.2459], ["O", 0.7871, 0.0809, 0.5567], ["O", 0.6216, 0.6064, 0.0726], ["Sc", 0.8267, 0.6507, 0.7157], ["O", 0.4427, 0.1824, 0.7425], ["Sc", 0.5091, 0.5609, 0.5926], ["O", 0.3592, 0.9354, 0.7558], ["Hf", 0.0936, 0.1638, 0.9653], ["O", 0.8925, 0.7869, 0.5983], ["O", 0.6288, 0.4093, 0.503], ["Sc", 0.963, 0.5303, 0.2052], ["O", 0.527, 0.4565, 0.7476], ["O", 0.1839, 0.5255, 0.1809], ["O", 0.8981, 0.5649, 0.5276], ["O", 0.1772, 0.6005, 0.9077], ["Hf", 0.5288, 0.5352, 0.9156], ["O", 0.1349, 0.3729, 0.6934], ["O", 0.6527, 0.6754, 0.8389], ["O", 0.7146, 0.0065, 0.217], ["O", 0.1469, 0.2661, 0.4795], ["Sc", 0.8622, 0.1131, 0.1752], ["O", 0.411, 0.6741, 0.1955], ["O", 0.8839, 0.3198, 0.5601], ["O", 0.5231, 0.1661, 0.2783], ["Hf", 0.2179, 0.706, 0.7594], ["O", 0.8983, 0.7482, 0.8716], ["O", 0.5578, 0.1758, 0.5164], ["Hf", 0.8787, 0.1941, 0.6868], ["O", 0.7683, 0.8914, 0.4133], ["O", 0.2099, 0.1386, 0.8079], ["Sc", 0.2664, 0.2579, 0.6323], ["O", 0.9633, 0.2666, 0.8487], ["O", 0.1639, 0.8194, 0.6055], ["O", 0.1589, 0.5482, 0.4579], ["O", 0.973, 0.7691, 0.3675], ["O", 0.9739, 0.3921, 0.3352], ["O", 0.7885, 0.5588, 0.3106], ["Hf", 0.2815, 0.3745, 0.1126], ["O", 0.2226, 0.0186, 0.2889], ["O", 0.6355, 0.7396, 0.3008], ["O", 0.4497, 0.6263, 0.4288], ["O", 0.2426, 0.7648, 0.3506], ["O", 0.3812, 0.487, 0.013], ["Sc", 0.4615, 0.0291, 0.6031], ["Sc", 0.0637, 0.4589, 0.8368], ["Sc", 0.8009, 0.3433, 0.928], ["Sc", 0.799, 0.8409, 0.2117], ["O", 0.2769, 0.0762, 0.5714], ["Hf", 0.1201, 0.1737, 0.3241], ["Sc", 0.575, 0.5681, 0.2461], ["O", 0.401, 0.6835, 0.7001], ["Hf", 0.7943, 0.3799, 0.3943], ["O", 0.7693, 0.2083, 0.0539], ["Hf", 0.2914, 0.5821, 0.3384], ["O", 0.4486, 0.9168, 0.1906], ["Hf", 0.912, 0.9536, 0.5189], ["O", 0.0754, 0.607, 0.6956], ["O", 0.6703, 0.6579, 0.5864], ["Hf", 0.4958, 0.3177, 0.3929], ["O", 0.4243, 0.7164, 0.9451], ["O", 0.9226, 0.6996, 0.1177], ["O", 0.0036, 0.0477, 0.6592], ["O", 0.5101, 0.9465, 0.9383], ["O", 0.9802, 0.0238, 0.9379], ["O", 0.4042, 0.4389, 0.2726], ["Sc", 0.2792, 0.662, 0.054], ["O", 0.7877, 0.2028, 0.3324], ["O", 0.5091, 0.9512, 0.4394], ["O", 0.3943, 0.3681, 0.5452], ["Sc", 0.5394, 0.808, 0.0755], ["Sc", 0.4462, 0.8114, 0.3417], ["Hf", 0.3876, 0.085, 0.8969], ["O", 0.8717, 0.4701, 0.065], ["O", 0.9558, 0.9341, 0.1589], ["O", 0.6337, 0.3829, 0.2665], ["O", 0.037, 0.1881, 0.1535], ["Sc", 0.0546, 0.6904, 0.5244]]}, "structure_after_r2scan": {"lattice_angstrom": [[10.559, 0.262, 0.088], [0.262, 10.928, -0.142], [0.088, -0.142, 10.924]], "sites_fractional": [["O", 0.8639, 0.5075, 0.8337], ["Hf", 0.0106, 0.8489, 0.9889], ["Hf", 0.5194, 0.8144, 0.7863], ["Hf", 0.7753, 0.6992, 0.451], ["O", 0.1517, 0.3432, 0.9859], ["O", 0.1603, 0.8054, 0.1057], ["O", 0.0113, 0.0294, 0.3887], ["Hf", 0.1111, 0.8818, 0.2751], ["Hf", 0.8049, 0.6394, 0.9912], ["Sc", 0.5998, 0.2691, 0.1193], ["O", 0.7281, 0.8135, 0.0544], ["O", 0.7246, 0.2553, 0.7665], ["Hf", 0.1793, 0.9817, 0.6987], ["Sc", 0.3636, 0.0857, 0.1876], ["O", 0.1473, 0.8549, 0.8503], ["O", 0.6207, 0.3917, 0.9814], ["O", 0.4297, 0.2187, 0.0414], ["O", 0.6, 0.9146, 0.6724], ["Sc", 0.0536, 0.4245, 0.5374], ["O", 0.253, 0.0689, 0.0266], ["Sc", 0.5701, 0.296, 0.6691], ["Hf", 0.6594, 0.0612, 0.3877], ["O", 0.2551, 0.2487, 0.2393], ["O", 0.784, 0.0904, 0.5538], ["O", 0.6265, 0.6103, 0.0696], ["Sc", 0.8378, 0.6509, 0.7165], ["O", 0.4422, 0.1829, 0.7425], ["Sc", 0.5085, 0.5586, 0.591], ["O", 0.3646, 0.9403, 0.7559], ["Hf", 0.0878, 0.1627, 0.9697], ["O", 0.8866, 0.7881, 0.5984], ["O", 0.6342, 0.4013, 0.5063], ["Sc", 0.9701, 0.523, 0.2027], ["O", 0.53, 0.4612, 0.7478], ["O", 0.1814, 0.5308, 0.1784], ["O", 0.9043, 0.568, 0.5238], ["O", 0.1683, 0.6022, 0.9082], ["Hf", 0.5296, 0.5393, 0.9151], ["O", 0.1355, 0.3726, 0.6997], ["O", 0.658, 0.6768, 0.8402], ["O", 0.7096, 0.0044, 0.2156], ["O", 0.153, 0.2671, 0.484], ["Sc", 0.8573, 0.1015, 0.1594], ["O", 0.412, 0.6728, 0.1941], ["O", 0.8914, 0.3227, 0.5566], ["O", 0.5183, 0.1739, 0.2771], ["Hf", 0.2099, 0.7015, 0.7608], ["O", 0.9065, 0.7448, 0.8749], ["O", 0.5476, 0.1776, 0.5135], ["Hf", 0.8812, 0.1994, 0.6806], ["O", 0.764, 0.8949, 0.4148], ["O", 0.2064, 0.134, 0.8113], ["Sc", 0.2686, 0.2538, 0.6325], ["O", 0.9634, 0.2605, 0.8473], ["O", 0.1634, 0.816, 0.6113], ["O", 0.163, 0.5468, 0.4514], ["O", 0.9763, 0.7787, 0.373], ["O", 0.9861, 0.3756, 0.3297], ["O", 0.7948, 0.5542, 0.3142], ["Hf", 0.2879, 0.3682, 0.1058], ["O", 0.2182, 0.0275, 0.2857], ["O", 0.638, 0.7387, 0.3052], ["O", 0.4591, 0.6106, 0.4192], ["O", 0.2449, 0.7687, 0.3574], ["O", 0.3781, 0.4884, 0.0069], ["Sc", 0.4667, 0.0272, 0.6031], ["Sc", 0.0619, 0.4551, 0.8483], ["Sc", 0.7988, 0.3401, 0.929], ["Sc", 0.7985, 0.8367, 0.2181], ["O", 0.2764, 0.0704, 0.5755], ["Hf", 0.1019, 0.1893, 0.3256], ["Sc", 0.5843, 0.5698, 0.2443], ["O", 0.3979, 0.685, 0.6983], ["Hf", 0.8006, 0.3746, 0.392], ["O", 0.761, 0.2073, 0.0482], ["Hf", 0.2935, 0.5836, 0.3291], ["O", 0.4475, 0.9162, 0.1915], ["Hf", 0.9094, 0.9528, 0.5194], ["O", 0.0694, 0.6062, 0.6905], ["O", 0.6682, 0.6556, 0.5887], ["Hf", 0.4958, 0.3243, 0.3957], ["O", 0.4213, 0.7159, 0.9422], ["O", 0.9272, 0.6918, 0.1229], ["O", 0.9982, 0.0426, 0.6631], ["O", 0.5135, 0.9433, 0.9349], ["O", 0.9715, 0.0246, 0.9567], ["O", 0.4014, 0.4297, 0.2633], ["Sc", 0.2772, 0.6583, 0.0526], ["O", 0.7909, 0.1998, 0.3275], ["O", 0.5078, 0.9549, 0.4346], ["O", 0.3939, 0.3746, 0.5519], ["Sc", 0.5385, 0.8093, 0.0682], ["Sc", 0.4457, 0.8146, 0.3397], ["Hf", 0.3876, 0.0844, 0.894], ["O", 0.882, 0.4658, 0.0589], ["O", 0.954, 0.928, 0.1662], ["O", 0.6381, 0.3859, 0.2696], ["O", 0.0247, 0.1842, 0.1511], ["Sc", 0.0596, 0.6939, 0.52]]}, "run_times": ["r²SCAN and HSE06 on the channel's crystal in our DFT code (4 atoms): 11 s on 16 vCPUs (Intel Xeon).", "melt, quench and vibrations of the glass with PET-MAD, 6 runs (99 atoms): 1,914 to 2,050 s each on 4 vCPUs (AMD EPYC).", "r²SCAN relaxation of the glass in our DFT code, 6 runs (99 atoms): 105 to 473 s each on 16 vCPUs (AMD EPYC, Intel Xeon).", "levels of the glass in our DFT code, once with HSE06 and twice with dielectric-dependent PBE0, 6 runs (99 atoms): 345 to 867 s each on 16 vCPUs (AMD EPYC, Intel Xeon).", "melt and quench of the insulator on the channel with PET-MAD, 10 runs (287 atoms): 755 to 1,766 s each on 16 vCPUs (AMD EPYC, Intel Xeon).", "r²SCAN relaxation of the stack in our DFT code, 10 runs (377 atoms): 460 to 949 s each on 16 vCPUs (AMD EPYC, Intel Xeon)."]}